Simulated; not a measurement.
{"formula": "SrCu11", "space_group": "I4_1/amd", "property": "optical response and colour of a metal", "method": {"name": "r²SCAN", "program": "dft", "known_error": "In our tests on 21 metals, its reflectance near 633 nm missed the measured one by 4 percentage points in the median, but by 19 to 28 in copper, TiN and AuAl₂, and in an earlier test by 38 in VN."}, "notes": ["The spectrum is that of independent particles, without local fields or spin–orbit coupling. The free electrons' damping isn't calculated, but taken as 0.1 eV. The transitions between bands are smeared by 0.1 eV, and their lifetimes, which would smooth peaks and dips, are left out.", "A reflectance is a flat surface's at normal incidence, and the colour is that of its mirror reflection in daylight. They and ε are means over polarisations. The film is free-standing and has that mean ε, and the sunlight is AM1.5G. The sphere is far smaller than the wavelength, and a value for a range is a mean over photon energy.", "r²SCAN puts the filled d bands of Cu too high, so any transitions from them begin too low, in a true metal by some tenths of an eV.", "The lowest plasmon is taken as the first energy at which ε₁ rises through zero with an ε₂ under 2, or under 5 if that zero is sharp. The strongest peak of energy loss can lie far higher."], "values": {"unscreened_plasma_energy_of_free_electrons_eV": 5.19, "least_unscreened_plasma_energy_over_polarisations_eV": 4.81, "polarisation_of_plasmon_and_onset": "along c", "lowest_plasmon_eV": 7.49, "interband_onset_eV": null, "reflectance_percent": {"450 nm": 56, "550 nm": 62, "633 nm": 68, "650 nm": 71}, "permittivity_at_633_nm": {"ε1": -9.7, "ε2": 9.7}, "interband_ε2": {"0.5 eV": 153, "0.75 eV": 59, "1 eV": 34, "1.25 eV": 21, "1.5 eV": 12, "2 eV": 9.7, "3 eV": 8.5, "5 eV": 3.8}, "plasmonic_quality_−ε1/ε2_at_633_nm": 1.0, "colour_CIELAB": {"L*": 83, "a*": 2, "b*": 6, "C*": 6}, "sunlight_absorbed_by_an_opaque_piece_percent": 25, "daylight_through_a_10_nm_film_percent": 36, "width_of_hyperbolic_range_eV": 0.0, "absorption_of_a_small_sphere_in_water_um2_per_um3": {"400 to 700 nm": 24, "700 to 1350 nm": 2.4}, "mean_interband_ε2_from_800_to_2500_nm": 45}, "structure": {"origin_choice": 2, "cell": {"a": 10.04, "c": 6.505}, "sites": [["Sr", "4a", 0, 0.75, 0.125], ["Cu", "4b", 0, 0.25, 0.375], ["Cu", "8d", 0, 0, 0.5], ["Cu", "32i", 0.1249, 0.0433, 0.1879]], "relaxed_in": "r²SCAN", "starting_structure": "a calculated one from the Alexandria database"}, "ground_state": {"method": "r²SCAN", "program": "dft", "energy_above_hull_meV_per_atom": 22, "magnetic_order": "none"}, "notes_on_the_results": {"notes": ["The free electrons' plasma energy is 5.19 eV (4.8 across c and 5.9 along c). The plasmon is given for light polarised along c, where the crystal conducts best. With the transitions between bands, the lowest plasmon lies at 7.49 eV, where that polarisation's ε₁ rises through zero and ε₂, with the free electrons' part, is 2.0. By axis, the lowest plasmons are: 7.50 eV across c and 7.49 eV along c.", "Up to 8 eV, the mean ε₂ of the transitions between bands has a local peak of 10 at 2.2 eV. For light polarised along c, the ε₂ of the transitions between bands is already over 1 at 0.3 eV, the lowest energy that is looked at, so no onset is given. A clear window, in which it stays under 1 just above the plasmon, is looked for only where the plasmon lies under 5 eV.", "Between 0.5 and 5 eV, a small sphere of it in water absorbs with its most prominent peak at 4.66 eV, where its cross-section for each volume is 140 μm² per μm³ and ε is −3.0 + 3.3i for the polarisation that absorbs most. The sphere's plasmon needs ε₁ near −3.5 and a small ε₂."]}, "run_times": {"this_property": ["r²SCAN single point with independent-particle optics (24 atoms, 180 k-points, 90-point k-mesh for the optics, 334 bands, k·p interpolation between the k-points): 2.4 min on 4 vCPUs (AMD EPYC)."]}}